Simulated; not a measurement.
{"formula": "CsCeSeF2", "space_group": "Cmcm", "property": "plasma frequency and Fermi velocity", "method": {"name": "r²SCAN+rVV10", "program": "The DFT code and BoltzTraP2 26.3.1", "known_error": "In our tests on 28 metals, its plasma frequencies missed the measured ones by 13% in the median and were mostly too high, most of all in the magnets Fe and FeSn, at 1.7 and 2.6 times the measured."}, "notes": ["BoltzTraP2 interpolated the bands from 392 irreducible k-points. The sums over the Fermi surface are at 300 K, without spin–orbit coupling. The plasma frequency is Drude's, unscreened. All electrons are taken to have one mean free path λ, which isn't calculated. Correlations that make electrons heavier are left out.", "These are the figures of the magnetic order that is given, and can change much with that order.", "Where Ce's 4f states lie at the Fermi level, their correlation can make the real velocity and plasma frequency far lower.", "The remaining notes are on the crystal's structure and ground state.", "r²SCAN leaves the 4f electron of trivalent Ce at the Fermi level, which can make an insulator a metal. A partly filled 4f shell has several states in r²SCAN, and a calculation can end in one that is up to 0.1 eV per atom above the lowest.", "Without a U, r²SCAN+rVV10 can turn an insulating oxide or halide with moments into a metal.", "r²SCAN+rVV10 can give a metal moments that are too large, or that the real one lacks, and can choose the wrong order."], "caution": "Some of these results are doubtful; see the notes after them.", "values": {"plasma_frequency_eV": 0.53, "rms_fermi_velocity_1e5_m_per_s": 1.29, "resistivity_times_mean_free_path_1e-16_ohm_m2": 410, "lowest_plasma_frequency_eV": 0.01, "highest_plasma_frequency_eV": 0.67, "resistivity_times_mean_free_path_along_best_axis_1e-16_ohm_m2": 265, "resistivity_times_mean_free_path_along_worst_axis_1e-16_ohm_m2": null, "spin_polarisation_of_current_percent": 100}, "structure": {"cell": {"a": 4.269, "b": 14.596, "c": 8.456}, "sites": [["Cs", "4c", 0, 0.2639, 0.25], ["Ce", "4a", 0, 0, 0], ["Se", "4c", 0, 0.5302, 0.25], ["F", "8f", 0, 0.1485, 0.5487]], "relaxed_in": "r²SCAN+rVV10", "starting_structure": "a calculated one from the Alexandria database"}, "ground_state": {"method": "r²SCAN+rVV10", "program": "dft", "energy_above_hull_meV_per_atom": 68, "magnetic_order": "ferromagnetic", "kind_of_order_is_decided_in_this_method": false}, "notes_on_the_results": {"notes": ["The plasma frequency is 0.67 eV along a, 0.63 along c and 0.01 along b, with a root mean square of 0.53.", "The resistivity times λ is 265 × 10⁻¹⁶ Ω m² along a, 282 along c and over 100000 along b, with a harmonic mean of 410. A product of over 999 isn't given as a value, since it is only rough, and the k-mesh's noise can make it far too low.", "The mean plasma frequency is 0.53 eV for the majority spin and 0.02 eV for the minority spin, which add in squares. In these sums the two spins have 0.17 and 0.00 states per eV and atom. With one relaxation time, the current's spin polarisation is 100%, in favour of the majority spin.", "A plasma frequency under 0.2 eV may be mostly the k-mesh's noise.", "In this method it has few carriers, whose number rests on a slight overlap of the bands, so these figures are only rough.", "The remaining notes are on the crystal's structure and ground state.", "The magnetic order is undecided, since the lowest states are too close to rank with confidence."]}, "run_times": {"this_property": ["r²SCAN+rVV10 single point with band energies, 5 runs (10 atoms, 384 k-points, spin-polarised): from 2.1 min (bands at 66 k-points) to 3.1 min (bands at 320 k-points) on 16 vCPUs (Intel Xeon), summing to 13 min.", "BoltzTraP2, band interpolation and Boltzmann transport, 3 runs (10 atoms, 4 bands): from 3 s (66 irreducible k-points) to 4 s (392 irreducible k-points) on 4 vCPUs (AMD EPYC), summing to 10 s.", "Together these used 3.5 vCPU-hours."]}}